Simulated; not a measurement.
{"fragment": "CH3CH2CH2C", "formula": "C4H7", "face": "W(110)", "about": "Part of a network of reactions for the thermal atomic layer deposition of W on itself. The slab was cut from the crystal at rev-vdW-DF2's lattice (a = 3.172 Å), and is 6.7 Å thick, with its lowest 50% of atoms held. In rev-vdW-DF2's tests of this slab with Cl, CO and an adatom, a finer k-mesh than the energies' moved an energy of adsorption by up to 0.04 eV (2.1%), a wider cell (where the site was the same) by 0.010 eV (0.5%), and more held layers by 0.02 eV (0.8%), where the percentages are of those energies' mean size.", "method": "Plane-wave PAW DFT. rev-vdW-DF2 made the structures and vibrations, from starts that learned potentials proposed, and r²SCAN+rVV10, optB88-vdW and RPBE are single points on those structures. optB88-vdW is close kin to rev-vdW-DF2, so their agreement shows little, and RPBE has no dispersion, so it binds large fragments too weakly. A star marks what is adsorbed. Each fragment is alone in its cell on a clean face, where a film that grows is crowded and rough. Energies are electronic, with no zero-point energy unless they say so. The slab is W64, with its lowest 32 atoms held, in a cell of 1.14 nm² by 25 Å, with a dipole correction. Its k-mesh is 3×3 for structures and 3×3 for energies, which are extrapolated from a Gaussian smearing of 0.2 eV. Each energy had a search for lower electronic states. rev-vdW-DF2's also tested for a magnet, and the other methods have spin only where it found one. Free molecules and solids were relaxed in rev-vdW-DF2 too, in cells and meshes of their own, and each method has one cutoff for them and the slab. Atoms count as bonded within 1.22 times the sum of their covalent radii plus 0.1 Å, and hollows of different stacking aren't told apart. Wavenumbers are with the slab held still, so by the reduced mass the stretch of a bond to one of its atoms is too low, by up to about half where that atom is much the lighter.", "search": "The learned potential PET-MAD relaxed 112 starts, which were made by docking it at random sites. It then tried 64 changes to the lowest. Another learned potential relaxed 144 more starts. DFT relaxed 4 of the proposed structures.", "known_errors": ["Against 9 binding energies of H, O and small molecules on Ru, Rh and Ir, derived from measurements, the mean absolute error was 0.33 eV (29% of the mean size) in rev-vdW-DF2, 0.49 (43%) in r²SCAN+rVV10, 0.33 (29%) in optB88-vdW and 0.29 (25%) in RPBE. In rev-vdW-DF2, all of them were too strong. RPBE's error is mostly that of NH₃ and two alkanes, which it binds too weakly or not at all. In rev-vdW-DF2, 7 differences between them of over 0.2 eV (0.61 on average) were 25% off, and 100% had the right sign. So rev-vdW-DF2 missed our pass mark (0.2 eV and 25%, with differences under 50% off and 85% right in sign). Trends between faces are barely tested. No measured case had a halogen, a precursor or a large ligand, or was on Mo or a compound.", "A random 75 early fragments were searched again, about three times as hard and from another seed. In rev-vdW-DF2 that found a state over 0.1 eV lower (3% of a mean formation energy) in 6 of them, by at most 0.8 eV. The larger ones among them had had about 50 to 65 starts on PET-MAD, where later ones have 112."], "first_starts_that_became_something_else_on_PET-MAD": {"CH3CH2CHC* + H*": 2}, "formation_energy_eV": {"reaction": "4 CH4(g) → CH3CH2CH2C* + 4.5 H2(g)", "rev-vdW-DF2": 1.49, "r²SCAN+rVV10": 1.59, "optB88-vdW": 1.52, "RPBE": 2.76, "range": "1.27 eV, 69% of their mean size (0.10 eV without RPBE)", "signs": "agree"}, "in_rev-vdW-DF2": {"bonded": "C to 4 W", "bonds_to_the_slab_Å": {"C1–W(s)": [2.09, 2.1, 2.49, 2.53]}, "own_bonds_Å": {"C1–C2": 1.52, "C2–C5": 1.53, "C5–C8": 1.52}, "bader_charge_e": -0.95, "bader_charges_e": {"C1": -1.01, "C2": 0.05, "C5": 0.06, "C8": 0.02}, "work_function_eV": {"clean": 5.02, "with_it": 4.51}, "d_band_centre_of_the_bonded_atoms_when_clean_eV": 0.0, "largest_move_of_a_slab_atom_Å": 0.1, "wavenumbers_cm-1": "56 77 107 127 205 279 304 369 439 555 734 837 858 970 1023 1058 1062 1195 1216 1287 1304 1336 1375 1404 1422 1426 2678 2879 2910 2924 2953 2966 3013", "poses_and_their_eV_above_it_on_the_structures_mesh": [["C to 4 W", 0.0], ["C to 4 W", 0.03]], "structure_Å": "C1 0.00 0.00 1.30; C2 -0.02 0.14 2.82; H3 -1.05 0.42 3.12; H4 0.63 0.98 3.13; C5 0.41 -1.12 3.57; H6 0.23 -0.96 4.65; H7 -0.23 -1.97 3.26; C8 1.87 -1.47 3.36; H9 2.19 -2.35 3.95; H10 2.54 -0.63 3.58; H11 2.07 -1.78 2.30; W(s) 1.82 -1.28 0.08; W(s) 0.99 1.34 0.02; W(s) -0.92 -1.37 0.02; W(s) -1.75 1.25 0.05"}, "run_times": ["a search for a fragment's poses with the learned potential PET-MAD (75 atoms): 299 s on 16 vCPUs (Intel Xeon).", "relaxations with a learned potential, and not DFT (75 atoms): 26 s on one shared H100.", "rev-vdW-DF2 relaxation of a slab, 5 runs (64 to 75 atoms): 78 to 930 s each on 16 vCPUs (AMD EPYC, Intel Xeon).", "rev-vdW-DF2 single point on a slab, with a search for lower electronic states, 3 runs (64 to 75 atoms): 122 to 322 s each on 16 vCPUs (AMD EPYC, Intel Xeon).", "r²SCAN+rVV10 single point on a slab, with a search for lower electronic states, 2 runs (64 to 75 atoms): 143 to 151 s each on 16 vCPUs (AMD EPYC).", "optB88-vdW single point on a slab, with a search for lower electronic states, 2 runs (64 to 75 atoms): 45 to 124 s each on 16 vCPUs (AMD EPYC, Intel Xeon).", "RPBE single point on a slab, with a search for lower electronic states, 2 runs (64 to 75 atoms): 29 to 52 s each on 16 vCPUs (AMD EPYC).", "rev-vdW-DF2 force constants of an adsorbate by finite differences in the DFT code, 2 runs (75 atoms): 928 to 1,532 s each on 16 vCPUs (AMD EPYC, Intel Xeon)."]}